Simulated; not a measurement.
{"formula": "Na3Co5O10", "space_group": "Cm", "property": "Bader charges", "method": {"name": "r²SCAN+U (U = 2.3 eV on Co), with Bader's analysis of the density", "program": "our DFT code", "known_error": "In our tests on over 100 crystals, our DFT code's and VASP's mean charges of an element differed by 0.01 e in the median, and by about 0.3 e at most, in perchlorates, where our DFT code's match a calculation with all the electrons."}, "notes": ["Sites are numbered by element in the order of the structure's list, and are given only where an element's atoms differ by 0.05 e or more.", "A Bader charge is not an oxidation state: in a salt it's usually smaller, and in an alloy it also counts how the atoms share the space.", "Our own script averages the atoms' charges, and gives any maximum of the density on a bond between two like atoms of a non-metal or metalloid to those atoms.", "The remaining notes are on the crystal's structure and ground state.", "In our tests on oxides, the gap in r²SCAN with a U missed measured ones by 0.5 eV on average, and was about as often too wide as too narrow.", "r²SCAN+U can choose the wrong magnetic order, or give one to a crystal that really has none."], "structure": {"cell": {"a": 4.861, "b": 14.138, "c": 5.689, "beta": 106.82}, "sites": [["Na", "2a", 0, 0, 0], ["Na", "4b", 0.0148, 0.1997, 1.0006], ["Co", "2a", 0.8468, 0, 0.4894], ["Co", "4b", 0.3467, 0.3, 0.4918], ["Co", "4b", 0.3508, 0.1003, 0.5024], ["O", "2a", 0.2404, 0, 0.6729], ["O", "2a", 0.4477, 0, 0.323], ["O", "4b", 0.2426, 0.2007, 0.6765], ["O", "4b", 0.2442, 0.4001, 0.6744], ["O", "4b", 0.4487, 0.1985, 0.3138], ["O", "4b", 0.4629, 0.3994, 0.3143]], "relaxed_in": "r²SCAN+U (U = 2.3 eV on Co)", "starting_structure": "a calculated one from the Materials Project"}, "values": {"mean_charges_e": {"Na": 0.88, "Co": 1.56, "O": -1.05}, "charges_of_unlike_sites_e": {"Co1": 1.5, "Co2": 1.48, "Co3": 1.67, "O1": -0.97, "O2": -0.97, "O3": -1.06, "O4": -1.06, "O5": -1.07, "O6": -1.06}, "mean_basin_volumes_Å3": {"Na": 8.4, "Co": 7.0, "O": 12.6}}, "ground_state": {"method": "r²SCAN+U", "program": "our DFT code", "energy_above_hull_meV_per_atom": 18, "magnetic_order": "antiferromagnetic"}, "notes_on_the_results": {"notes": ["The remaining notes are on the crystal's structure and ground state.", "Another structure of this formula, one built by analogy with a form of Na₃Ni₅O₁₀, in space group P-1, lies 9 meV per atom below the crystal."]}, "run_times": {"this_property": ["Our DFT code, r²SCAN+U single point with Bader charges (36 atoms, 120 k-points, spin-polarised): 14 min on 16 vCPUs (Intel Xeon)."]}}